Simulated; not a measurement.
{"material": "monolayer PtSe₂ on Pb(100)", "family": "contacts to monolayer semiconductors", "design": {"channel": "PtSe2", "contact": "Pb", "face": "(100)"}, "system": "monolayer PtSe₂ on Pb(100)", "channel": "PtSe₂", "contact": "Pb", "contact_structure": "fcc", "contact_face": "(100)", "method": "One unstrained sheet on a slab of the contact, relaxed in r²SCAN+rVV10 by our DFT code, with 0.1 eV of Gaussian smearing, from a structure that the learned potential PET-MAD had chosen and relaxed. The free sheet's HSE06 band edges, with spin–orbit shifts from r²SCAN in VASP, are placed by the electrostatic potential at the sheet's innermost atoms. The values are the cells' weighted mean.", "check_against_measurements": {"summary": "Against published spectra of 18 monolayers on clean conductors (such as those of Bruix et al.), hole barriers were 0.20 eV off (root mean square, and 0.64 at worst), and the change from one channel to another 0.13 eV off, while three monolayer transistors' electron barriers (Xing et al. and Liu et al.) were 0.16 to 0.63 eV under the calculated ones. The change from one contact to another is much less sure: in those spectra it was 0.23 eV off, no better than predicting no change (0.20), and in devices, mostly of thicker flakes that were calculated as one sheet, it was 0.34 eV off against 0.42, a gain that rests on one laboratory's series, with only 5 of 14 large calculated changes measured at half their size or more. One more measured contact gave no result, as its relaxation didn't settle. A later comparison, with one spectrum each of MoSSe, WSSe, PtTe₂, phosphorene, arsenene and PbI₂ (such as that of Sakano et al.), was worse: their hole barriers were 0.38 eV off (0.73 for phosphorene), and a change of channel 0.41 eV, against 0.73 for predicting none. Beyond those, only the dichalcogenides of Mo and W, PtSe₂, InSe and GaSe were compared. The other properties, the metallic compounds and most of the other contacts weren't.", "properties": {"electron barrier": {"bar": "missed, with an error of 0.23 eV in a change of contact in spectra, against 0.20 for predicting no change, though it met the bar in devices and, over all the spectra, for a change of channel", "least_change_taken_as_resolved": "0.45 eV"}, "hole barrier": {"bar": "missed, with an error of 0.23 eV in a change of contact in spectra, against 0.20 for predicting no change, though it met the bar in devices and, over all the spectra, for a change of channel", "least_change_taken_as_resolved": "0.45 eV"}}, "failed": {"a barrier's change between two contacts, against spectra": "an error in a change of 0.23 eV, against a bar of 0.40 and 0.20 for predicting no change, though it beat that against devices"}}, "limits": "This is an ideal, clean and static contact to an undoped sheet, unlike a metal that is evaporated straight onto one. The free sheet's edges are moved rigidly, which leaves out the contact's screening of the gap and the mixing of their states. Barriers read from transistors can be far lower. Only pure Fe, Co and Ni have spin, and no charge density wave is looked for. The sheet can shift one thin slab's work function by up to about 0.3 eV.", "definitions": "The electron barrier is the sheet's conduction edge less the Fermi level, and the hole barrier the Fermi level less its valence edge. The spacing is between the two facing planes of atoms. The work of separation parts the two without letting either relax.", "free_sheet": {"structure": "1T", "lattice_A": [3.684, 3.684], "ionisation_energy_eV": 5.874, "electron_affinity_eV": 4.133}, "values": {"electron_barrier_eV": 0.648, "hole_barrier_eV": 1.093, "work_function_of_slab_underside_eV": 3.953, "vacuum_level_change_on_adding_sheet_eV": 0.775, "rigid_work_of_separation_J_per_m2": 0.464, "spacing_between_outer_planes_A": 2.938}, "cells": [{"contact_thickness": "4 planes", "contact_strains": [0.0305, -0.0084], "area_A2": 188.1, "weight": 0.5, "values": {"electron_barrier_eV": 0.625, "hole_barrier_eV": 1.116, "work_function_of_slab_underside_eV": 3.97, "vacuum_level_change_on_adding_sheet_eV": 0.737, "rigid_work_of_separation_J_per_m2": 0.432, "spacing_between_outer_planes_A": 2.955}, "largest_force_eV_per_A": 0.011, "structure_from_learned_potential": {"cell_A": [[14.738, 0.0, 0.0], [-7.369, 12.763, 0.0], [0.0, 0.0, 27.075]], "symbols": ["Pt", "Se", "Se", "Pt", "Se", "Se", "Pt", "Se", "Se", "Pt", "Se", "Se", "Pt", "Se", "Se", "Pt", "Se", "Se", "Pt", "Se", "Se", "Pt", "Se", "Se", "Pt", "Se", "Se", "Pt", "Se", "Se", "Pt", "Se", "Se", "Pt", "Se", "Se", "Pt", "Se", "Se", "Pt", "Se", "Se", "Pt", "Se", "Se", "Pt", "Se", "Se", "Pb", "Pb", "Pb", "Pb", "Pb", "Pb", "Pb", "Pb", "Pb", "Pb", "Pb", "Pb", "Pb", "Pb", "Pb", "Pb", "Pb", "Pb", "Pb", "Pb", "Pb", "Pb", "Pb", "Pb", "Pb", "Pb", "Pb", "Pb", "Pb", "Pb", "Pb", "Pb", "Pb", "Pb", "Pb", "Pb", "Pb", "Pb", "Pb", "Pb", "Pb", "Pb", "Pb", "Pb", "Pb", "Pb", "Pb", "Pb", "Pb", "Pb", "Pb", "Pb", "Pb", "Pb", "Pb", "Pb", "Pb", "Pb", "Pb", "Pb"], "positions_A": [[7.394, 3.397, 18.739], [7.393, 5.525, 20.074], [9.218, 4.469, 17.399], [5.55, 6.597, 18.721], [5.543, 8.734, 20.045], [7.394, 7.661, 17.417], [3.713, 9.8, 18.685], [3.721, 11.926, 20.028], [5.56, 10.867, 17.374], [1.874, 12.983, 18.7], [1.889, 15.099, 20.055], [3.705, 14.056, 17.353], [11.086, 3.418, 18.69], [11.104, 5.544, 20.031], [12.908, 4.488, 17.32], [9.24, 6.596, 18.723], [9.245, 8.734, 20.047], [11.053, 7.672, 17.359], [7.395, 9.8, 18.711], [7.394, 11.944, 20.028], [9.228, 10.867, 17.376], [5.557, 13.003, 18.682], [5.57, 15.138, 20.011], [7.394, 14.063, 17.339], [14.764, 3.437, 18.651], [14.764, 5.566, 19.99], [16.616, 4.489, 17.318], [12.923, 6.617, 18.659], [12.927, 8.739, 20.008], [14.761, 7.682, 17.305], [11.077, 9.801, 18.687], [11.067, 11.927, 20.029], [12.911, 10.869, 17.34], [9.233, 13.004, 18.682], [9.219, 15.139, 20.01], [11.082, 14.058, 17.352], [18.441, 3.419, 18.688], [18.422, 5.546, 20.029], [20.306, 4.47, 17.397], [16.604, 6.618, 18.658], [16.599, 8.739, 20.006], [18.47, 7.672, 17.356], [14.763, 9.802, 18.668], [14.763, 11.914, 20.032], [16.612, 10.869, 17.339], [12.915, 12.984, 18.701], [12.898, 15.1, 20.055], [14.762, 14.048, 17.382], [0.001, 0.015, 14.373], [4.889, -0.029, 14.372], [2.441, 2.576, 14.404], [0.001, 5.155, 14.404], [-2.461, 7.684, 14.365], [-4.937, 10.186, 14.358], [9.847, -0.032, 14.371], [7.366, 2.521, 14.359], [4.901, 5.108, 14.368], [2.462, 7.684, 14.366], [-0.0, 10.202, 14.373], [12.298, 2.57, 14.402], [9.836, 5.104, 14.365], [7.368, 7.634, 14.355], [4.939, 10.186, 14.359], [7.369, 10.211, 12.024], [-2.456, 10.211, 12.024], [2.456, 0.0, 12.024], [0.0, 2.553, 12.024], [-2.456, 5.105, 12.024], [9.825, 7.658, 12.024], [2.456, 10.211, 12.024], [7.369, 0.0, 12.024], [4.913, 2.553, 12.024], [2.456, 5.105, 12.024], [0.0, 7.658, 12.024], [4.913, 12.763, 12.024], [9.825, 2.553, 12.024], [7.369, 5.105, 12.024], [4.913, 7.658, 12.024], [7.369, 7.658, 9.305], [-2.456, 7.658, 9.305], [-4.913, 10.211, 9.305], [0.0, 0.0, 9.305], [12.282, 2.553, 9.305], [9.825, 5.105, 9.305], [2.456, 7.658, 9.305], [0.0, 10.211, 9.305], [4.913, 0.0, 9.305], [2.456, 2.553, 9.305], [0.0, 5.105, 9.305], [4.913, 10.211, 9.305], [9.825, 0.0, 9.305], [7.369, 2.553, 9.305], [4.913, 5.105, 9.305], [7.369, 5.105, 7.0], [-2.456, 5.105, 7.0], [9.825, 7.658, 7.0], [7.369, 10.211, 7.0], [12.282, 0.0, 7.0], [9.825, 2.553, 7.0], [2.456, 5.105, 7.0], [0.0, 7.658, 7.0], [-2.456, 10.211, 7.0], [2.456, 0.0, 7.0], [0.0, 2.553, 7.0], [4.913, 7.658, 7.0], [2.456, 10.211, 7.0], [7.369, 0.0, 7.0], [4.913, 2.553, 7.0]]}, "structure_after_dft": {"cell_A": [[14.738, 0.0, 0.0], [-7.369, 12.763, 0.0], [0.0, 0.0, 27.075]], "symbols": ["Pt", "Se", "Se", "Pt", "Se", "Se", "Pt", "Se", "Se", "Pt", "Se", "Se", "Pt", "Se", "Se", "Pt", "Se", "Se", "Pt", "Se", "Se", "Pt", "Se", "Se", "Pt", "Se", "Se", "Pt", "Se", "Se", "Pt", "Se", "Se", "Pt", "Se", "Se", "Pt", "Se", "Se", "Pt", "Se", "Se", "Pt", "Se", "Se", "Pt", "Se", "Se", "Pb", "Pb", "Pb", "Pb", "Pb", "Pb", "Pb", "Pb", "Pb", "Pb", "Pb", "Pb", "Pb", "Pb", "Pb", "Pb", "Pb", "Pb", "Pb", "Pb", "Pb", "Pb", "Pb", "Pb", "Pb", "Pb", "Pb", "Pb", "Pb", "Pb", "Pb", "Pb", "Pb", "Pb", "Pb", "Pb", "Pb", "Pb", "Pb", "Pb", "Pb", "Pb", "Pb", "Pb", "Pb", "Pb", "Pb", "Pb", "Pb", "Pb", "Pb", "Pb", "Pb", "Pb", "Pb", "Pb", "Pb", "Pb", "Pb", "Pb"], "positions_A": [[7.392, 3.391, 18.683], [7.391, 5.515, 20.031], [9.214, 4.467, 17.351], [5.548, 6.594, 18.679], [5.532, 8.738, 19.995], [7.394, 7.654, 17.388], [3.718, 9.802, 18.609], [3.721, 11.932, 19.944], [5.58, 10.864, 17.316], [1.877, 12.981, 18.612], [1.896, 15.089, 19.981], [3.716, 14.058, 17.276], [11.088, 3.418, 18.621], [11.12, 5.547, 19.96], [12.904, 4.495, 17.235], [9.237, 6.593, 18.683], [9.253, 8.737, 19.998], [11.033, 7.666, 17.291], [7.393, 9.799, 18.675], [7.393, 11.958, 19.967], [9.207, 10.864, 17.319], [5.561, 13.006, 18.612], [5.576, 15.15, 19.931], [7.393, 14.075, 17.264], [14.762, 3.448, 18.571], [14.763, 5.588, 19.895], [16.619, 4.496, 17.232], [12.919, 6.625, 18.572], [12.933, 8.753, 19.909], [14.76, 7.683, 17.202], [11.067, 9.802, 18.612], [11.064, 11.933, 19.945], [12.894, 10.867, 17.245], [9.225, 13.006, 18.612], [9.21, 15.152, 19.929], [11.069, 14.059, 17.275], [18.435, 3.42, 18.618], [18.403, 5.55, 19.956], [20.31, 4.467, 17.347], [16.604, 6.626, 18.569], [16.591, 8.754, 19.907], [18.49, 7.667, 17.285], [14.761, 9.807, 18.559], [14.761, 11.911, 19.929], [16.628, 10.867, 17.244], [12.907, 12.982, 18.612], [12.888, 15.091, 19.979], [14.762, 14.048, 17.309], [-0.0, -0.007, 14.321], [4.909, -0.005, 14.338], [2.438, 2.576, 14.365], [0.002, 5.141, 14.39], [-2.428, 7.668, 14.336], [-4.898, 10.191, 14.291], [9.828, -0.005, 14.338], [7.368, 2.558, 14.332], [4.884, 5.119, 14.325], [2.429, 7.669, 14.34], [0.001, 10.204, 14.341], [12.3, 2.576, 14.364], [9.852, 5.118, 14.322], [7.368, 7.644, 14.277], [4.897, 10.192, 14.293], [7.369, 10.211, 12.038], [-2.456, 10.211, 12.038], [2.456, 0.0, 12.038], [0.0, 2.553, 12.038], [-2.456, 5.105, 12.038], [9.825, 7.658, 12.038], [2.456, 10.211, 12.038], [7.369, 0.0, 12.038], [4.913, 2.553, 12.038], [2.456, 5.105, 12.038], [0.0, 7.658, 12.038], [4.913, 12.763, 12.038], [9.825, 2.553, 12.038], [7.369, 5.105, 12.038], [4.913, 7.658, 12.038], [7.369, 7.658, 9.4], [-2.456, 7.658, 9.4], [-4.913, 10.211, 9.4], [0.0, 0.0, 9.4], [12.282, 2.553, 9.4], [9.825, 5.105, 9.4], [2.456, 7.658, 9.4], [0.0, 10.211, 9.4], [4.913, 0.0, 9.4], [2.456, 2.553, 9.4], [0.0, 5.105, 9.4], [4.913, 10.211, 9.4], [9.825, 0.0, 9.4], [7.369, 2.553, 9.4], [4.913, 5.105, 9.4], [7.369, 5.105, 7.163], [-2.456, 5.105, 7.163], [9.825, 7.658, 7.163], [7.369, 10.211, 7.163], [12.282, 0.0, 7.163], [9.825, 2.553, 7.163], [2.456, 5.105, 7.163], [0.0, 7.658, 7.163], [-2.456, 10.211, 7.163], [2.456, 0.0, 7.163], [0.0, 2.553, 7.163], [4.913, 7.658, 7.163], [2.456, 10.211, 7.163], [7.369, 0.0, 7.163], [4.913, 2.553, 7.163]]}}, {"contact_thickness": "5 planes", "contact_strains": [0.0305, -0.0084], "area_A2": 188.1, "weight": 0.5, "values": {"electron_barrier_eV": 0.671, "hole_barrier_eV": 1.07, "work_function_of_slab_underside_eV": 3.936, "vacuum_level_change_on_adding_sheet_eV": 0.813, "rigid_work_of_separation_J_per_m2": 0.496, "spacing_between_outer_planes_A": 2.921}, "largest_force_eV_per_A": 0.017, "structure_from_learned_potential": {"cell_A": [[14.738, 0.0, 0.0], [-7.369, 12.763, 0.0], [0.0, 0.0, 29.431]], "symbols": ["Pt", "Se", "Se", "Pt", "Se", "Se", "Pt", "Se", "Se", "Pt", "Se", "Se", "Pt", "Se", "Se", "Pt", "Se", "Se", "Pt", "Se", "Se", "Pt", "Se", "Se", "Pt", "Se", "Se", "Pt", "Se", "Se", "Pt", "Se", "Se", "Pt", "Se", "Se", "Pt", "Se", "Se", "Pt", "Se", "Se", "Pt", "Se", "Se", "Pt", "Se", "Se", "Pb", "Pb", "Pb", "Pb", "Pb", "Pb", "Pb", "Pb", "Pb", "Pb", "Pb", "Pb", "Pb", "Pb", "Pb", "Pb", "Pb", "Pb", "Pb", "Pb", "Pb", "Pb", "Pb", "Pb", "Pb", "Pb", "Pb", "Pb", "Pb", "Pb", "Pb", "Pb", "Pb", "Pb", "Pb", "Pb", "Pb", "Pb", "Pb", "Pb", "Pb", "Pb", "Pb", "Pb", "Pb", "Pb", "Pb", "Pb", "Pb", "Pb", "Pb", "Pb", "Pb", "Pb", "Pb", "Pb", "Pb", "Pb", "Pb", "Pb", "Pb", "Pb", "Pb", "Pb", "Pb", "Pb", "Pb", "Pb", "Pb", "Pb", "Pb", "Pb", "Pb", "Pb", "Pb"], "positions_A": [[5.287, 11.615, 21.095], [5.28, 13.753, 22.417], [7.125, 12.678, 19.78], [3.445, 14.818, 21.052], [3.45, 16.956, 22.375], [5.294, 15.869, 19.74], [1.611, 18.014, 21.035], [1.63, 20.129, 22.39], [3.448, 19.08, 19.684], [-0.233, 21.189, 21.081], [-0.226, 23.308, 22.431], [1.592, 22.267, 19.728], [8.983, 11.621, 21.07], [8.992, 13.754, 22.402], [10.801, 12.697, 19.693], [7.134, 14.814, 21.074], [7.13, 16.963, 22.378], [8.963, 15.877, 19.722], [5.291, 18.019, 21.024], [5.3, 20.155, 22.349], [7.131, 19.072, 19.684], [3.456, 21.208, 21.025], [3.476, 23.331, 22.373], [5.288, 22.271, 19.657], [12.663, 11.639, 21.008], [12.669, 13.764, 22.353], [14.505, 12.701, 19.655], [10.819, 14.822, 21.034], [10.811, 16.948, 22.375], [12.651, 15.894, 19.674], [8.972, 18.017, 21.029], [8.954, 20.146, 22.365], [10.814, 19.082, 19.694], [7.132, 21.215, 21.002], [7.124, 23.341, 22.346], [8.983, 22.272, 19.676], [16.337, 11.633, 21.027], [16.326, 13.761, 22.369], [18.2, 12.687, 19.734], [14.502, 14.827, 21.013], [14.504, 16.944, 22.37], [16.356, 15.891, 19.684], [12.655, 18.008, 21.042], [12.646, 20.119, 22.405], [14.498, 19.083, 19.716], [10.809, 21.199, 21.052], [10.788, 23.319, 22.402], [12.665, 22.262, 19.76], [-0.006, -0.032, 16.79], [4.897, 0.058, 16.813], [2.404, 2.546, 16.787], [-0.017, 5.151, 16.783], [-2.441, 7.733, 16.82], [-4.908, 10.22, 16.802], [9.849, 0.023, 16.798], [7.381, 2.536, 16.793], [4.885, 5.038, 16.788], [2.419, 7.67, 16.821], [-0.003, 10.305, 16.842], [12.312, 2.535, 16.788], [9.889, 5.064, 16.798], [7.402, 7.555, 16.786], [4.904, 10.156, 16.792], [7.369, 10.211, 14.37], [-2.456, 10.211, 14.37], [2.456, 0.0, 14.37], [0.0, 2.553, 14.37], [-2.456, 5.105, 14.37], [9.825, 7.658, 14.37], [2.456, 10.211, 14.37], [7.369, 0.0, 14.37], [4.913, 2.553, 14.37], [2.456, 5.105, 14.37], [0.0, 7.658, 14.37], [4.913, 12.763, 14.37], [9.825, 2.553, 14.37], [7.369, 5.105, 14.37], [4.913, 7.658, 14.37], [7.369, 7.658, 11.905], [-2.456, 7.658, 11.905], [-4.913, 10.211, 11.905], [0.0, 0.0, 11.905], [12.282, 2.553, 11.905], [9.825, 5.105, 11.905], [2.456, 7.658, 11.905], [0.0, 10.211, 11.905], [4.913, 0.0, 11.905], [2.456, 2.553, 11.905], [0.0, 5.105, 11.905], [4.913, 10.211, 11.905], [9.825, 0.0, 11.905], [7.369, 2.553, 11.905], [4.913, 5.105, 11.905], [7.369, 5.105, 9.322], [-2.456, 5.105, 9.322], [9.825, 7.658, 9.322], [7.369, 10.211, 9.322], [12.282, 0.0, 9.322], [9.825, 2.553, 9.322], [2.456, 5.105, 9.322], [0.0, 7.658, 9.322], [-2.456, 10.211, 9.322], [2.456, 0.0, 9.322], [0.0, 2.553, 9.322], [4.913, 7.658, 9.322], [2.456, 10.211, 9.322], [7.369, 0.0, 9.322], [4.913, 2.553, 9.322], [7.369, 2.553, 7.0], [12.282, 2.553, 7.0], [9.825, 5.105, 7.0], [7.369, 7.658, 7.0], [4.913, 10.211, 7.0], [9.825, 0.0, 7.0], [2.456, 2.553, 7.0], [0.0, 5.105, 7.0], [-2.456, 7.658, 7.0], [-4.913, 10.211, 7.0], [0.0, 0.0, 7.0], [4.913, 5.105, 7.0], [2.456, 7.658, 7.0], [0.0, 10.211, 7.0], [4.913, 0.0, 7.0]]}, "structure_after_dft": {"cell_A": [[14.738, 0.0, 0.0], [-7.369, 12.763, 0.0], [0.0, 0.0, 29.431]], "symbols": ["Pt", "Se", "Se", "Pt", "Se", "Se", "Pt", "Se", "Se", "Pt", "Se", "Se", "Pt", "Se", "Se", "Pt", "Se", "Se", "Pt", "Se", "Se", "Pt", "Se", "Se", "Pt", "Se", "Se", "Pt", "Se", "Se", "Pt", "Se", "Se", "Pt", "Se", "Se", "Pt", "Se", "Se", "Pt", "Se", "Se", "Pt", "Se", "Se", "Pt", "Se", "Se", "Pb", "Pb", "Pb", "Pb", "Pb", "Pb", "Pb", "Pb", "Pb", "Pb", "Pb", "Pb", "Pb", "Pb", "Pb", "Pb", "Pb", "Pb", "Pb", "Pb", "Pb", "Pb", "Pb", "Pb", "Pb", "Pb", "Pb", "Pb", "Pb", "Pb", "Pb", "Pb", "Pb", "Pb", "Pb", "Pb", "Pb", "Pb", "Pb", "Pb", "Pb", "Pb", "Pb", "Pb", "Pb", "Pb", "Pb", "Pb", "Pb", "Pb", "Pb", "Pb", "Pb", "Pb", "Pb", "Pb", "Pb", "Pb", "Pb", "Pb", "Pb", "Pb", "Pb", "Pb", "Pb", "Pb", "Pb", "Pb", "Pb", "Pb", "Pb", "Pb", "Pb", "Pb", "Pb"], "positions_A": [[5.286, 11.614, 21.076], [5.275, 13.757, 22.396], [7.12, 12.68, 19.766], [3.451, 14.82, 21.02], [3.449, 16.957, 22.341], [5.303, 15.881, 19.717], [1.615, 18.007, 20.993], [1.632, 20.119, 22.349], [3.456, 19.081, 19.654], [-0.234, 21.18, 21.05], [-0.227, 23.3, 22.404], [1.587, 22.261, 19.705], [8.976, 11.62, 21.047], [8.997, 13.758, 22.37], [10.781, 12.69, 19.652], [7.13, 14.82, 21.059], [7.131, 16.974, 22.357], [8.943, 15.881, 19.69], [5.293, 18.026, 21.005], [5.303, 20.168, 22.317], [7.128, 19.086, 19.653], [3.455, 21.21, 20.995], [3.484, 23.338, 22.33], [5.281, 22.276, 19.614], [12.658, 11.646, 20.956], [12.668, 13.772, 22.291], [14.51, 12.695, 19.599], [10.808, 14.822, 20.987], [10.811, 16.947, 22.324], [12.641, 15.883, 19.619], [8.965, 18.02, 20.999], [8.946, 20.153, 22.325], [10.806, 19.078, 19.659], [7.129, 21.224, 20.967], [7.119, 23.357, 22.293], [8.99, 22.272, 19.638], [16.34, 11.637, 20.984], [16.319, 13.768, 22.315], [18.219, 12.686, 19.704], [14.502, 14.826, 20.952], [14.501, 16.935, 22.309], [16.371, 15.884, 19.639], [12.652, 18.001, 20.989], [12.643, 20.104, 22.359], [14.504, 19.073, 19.675], [10.806, 21.196, 21.019], [10.777, 23.319, 22.365], [12.668, 22.257, 19.738], [-0.0, -0.009, 16.729], [4.936, 0.028, 16.765], [2.457, 2.522, 16.725], [-0.004, 5.09, 16.74], [-2.439, 7.678, 16.78], [-4.886, 10.23, 16.758], [9.803, 0.008, 16.743], [7.37, 2.551, 16.738], [4.894, 5.081, 16.74], [2.423, 7.667, 16.776], [-0.017, 10.251, 16.787], [12.286, 2.524, 16.722], [9.852, 5.085, 16.748], [7.378, 7.642, 16.75], [4.894, 10.211, 16.743], [7.369, 10.211, 14.38], [-2.456, 10.211, 14.38], [2.456, 0.0, 14.38], [0.0, 2.553, 14.38], [-2.456, 5.105, 14.38], [9.825, 7.658, 14.38], [2.456, 10.211, 14.38], [7.369, 0.0, 14.38], [4.913, 2.553, 14.38], [2.456, 5.105, 14.38], [0.0, 7.658, 14.38], [4.913, 12.763, 14.38], [9.825, 2.553, 14.38], [7.369, 5.105, 14.38], [4.913, 7.658, 14.38], [7.369, 7.658, 11.924], [-2.456, 7.658, 11.924], [-4.913, 10.211, 11.924], [0.0, 0.0, 11.924], [12.282, 2.553, 11.924], [9.825, 5.105, 11.924], [2.456, 7.658, 11.924], [0.0, 10.211, 11.924], [4.913, 0.0, 11.924], [2.456, 2.553, 11.924], [0.0, 5.105, 11.924], [4.913, 10.211, 11.924], [9.825, 0.0, 11.924], [7.369, 2.553, 11.924], [4.913, 5.105, 11.924], [7.369, 5.105, 9.367], [-2.456, 5.105, 9.367], [9.825, 7.658, 9.367], [7.369, 10.211, 9.367], [12.282, 0.0, 9.367], [9.825, 2.553, 9.367], [2.456, 5.105, 9.367], [0.0, 7.658, 9.367], [-2.456, 10.211, 9.367], [2.456, 0.0, 9.367], [0.0, 2.553, 9.367], [4.913, 7.658, 9.367], [2.456, 10.211, 9.367], [7.369, 0.0, 9.367], [4.913, 2.553, 9.367], [7.369, 2.553, 7.093], [12.282, 2.553, 7.093], [9.825, 5.105, 7.093], [7.369, 7.658, 7.093], [4.913, 10.211, 7.093], [9.825, 0.0, 7.093], [2.456, 2.553, 7.093], [0.0, 5.105, 7.093], [-2.456, 7.658, 7.093], [-4.913, 10.211, 7.093], [0.0, 0.0, 7.093], [4.913, 5.105, 7.093], [2.456, 7.658, 7.093], [0.0, 10.211, 7.093], [4.913, 0.0, 7.093]]}}], "run_times": ["starting structure from the learned potential PET-MAD, 2 runs (108 to 123 atoms): 29 to 39 s each on 16 vCPUs (AMD EPYC).", "r²SCAN+rVV10 relaxation in our DFT code, 2 runs (108 to 123 atoms): 326 to 432 s each on 60 vCPUs (AMD EPYC).", "r²SCAN+rVV10 single point in our DFT code, 2 runs (108 to 123 atoms): 168 to 175 s each on 60 vCPUs (AMD EPYC).", "r²SCAN+rVV10 single points on the whole and its two parts in our DFT code, 2 runs (108 to 123 atoms): 212 to 314 s each on 60 vCPUs (AMD EPYC)."]}